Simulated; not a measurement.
{"material": "amorphous SiO₂/largely crystalline HfO₂ with an oxide layer of 50% Ba and 50% Te", "family": "dipole layers between amorphous silica and largely crystalline hafnia", "design": {"dopant": "Te", "codopant": "Ba", "share": 50}, "added_cations_1e14_per_cm2": {"Ba": 3.63, "Te": 3.63}, "method": "Learned potentials made this structure. NEP89 quenched the two films, and PET-MAD relaxed them, and then, with every mass set to 25 u, melted the middle of the stack at 5000 K, held it at 3200 K for 4.5 ps, cooled it to 1400 K in 9 ps and then to 100 K, and relaxed it. r²SCAN at 500 eV (PAW, Γ point, dipole correction) then relaxed it for up to 12 steps, towards 0.12 eV/Å. Atoms tagged 0 stayed where the potentials put them, and those tagged 2 moved as one body. The undoped stacks' and crystalline oxides' values were calculated beforehand in the DFT code, with the same PAW files. A threshold shift is the vacuum step of a blank, which is the same stack with a layer of HfO₂, less this stack's.", "check_against_measurements": "This method missed its check: for six elements, differences between mean shifts were 0.32 V off, where 0.25 was allowed and predicting no change gives 0.44. That supports a large change's direction, and not its size. The other quantities are unchecked. No measured shift was compared for Ba. No measured shift was compared for Te.", "limits": "There is no silicon channel, gate metal or fixed charge, and the layer was put at the interface by hand. The potentials have no explicit long-range electrostatics. PET-MAD's energies favour large dipoles more than r²SCAN's do, so it probably exaggerates differences between layers. The slab's free faces can set its gap. The melt's height is fixed by an assumed volume for each oxide, which the added thickness mostly repeats.", "note": "This is one small glass. Its step scatters from glass to glass by 0.6 to 1.2 V, depending on the layer, so only the mean of many is a prediction. A state's shares are as the DFT code divides it among the atoms, and another division would give other shares.", "zero_of_the_shifts": "The blank only adds HfO₂ to HfO₂, which should shift nothing, yet its vacuum step lies 0.26 ± 0.05 V from that of the stack with no layer, for an unknown cause. So the zero of these shifts is unsure by about that much, and those from the blank were mostly more negative than the measured ones.", "threshold_shift_of_all_cells_V": {"mean": -1.042, "standard_error": 0.08, "cells": 127, "mean_from_the_stack_with_no_layer": -0.766}, "r2SCAN": {"vacuum_step_hafnia_less_silica_eV": -0.728, "slab_gap_eV": 3.26, "highest_filled_state_shares": {"Si": 0.01, "O": 0.83, "Hf": 0.01, "Te": 0.14, "Ba": 0.01}, "lowest_empty_state_shares": {"Si": 0.02, "O": 0.45, "Hf": 0.02, "Te": 0.5, "Ba": 0.02}, "threshold_shift_V": -1.067, "largest_force_left_eV_per_angstrom": 0.389, "dopants": {"Ba": {"effective_coordination_number": 4.97, "oxygen_bond_angstrom": 2.669, "share_of_its_oxygens_on_Si": 0.53, "share_of_its_oxygens_on_Hf": 0.26}, "Te": {"effective_coordination_number": 2.89, "oxygen_bond_angstrom": 1.87, "share_of_its_oxygens_on_Si": 0.25, "share_of_its_oxygens_on_Hf": 0.33}}, "Si_O_Si_bridges": 43, "oxygens_on_one_Si": 10, "O_O_bonds": 0}, "structure_from_the_learned_potentials": {"cell_angstrom": [10.5, 10.5, 30.0], "elements": "Si O O Si O O Si O O O O O O O O O O O Si Si O Si O O O O Si Si O O Si O O Si Si O Si O Si Si O O O O Si Si O O O O O O O Si Si O O O Si Si Si O O Si O O O Si O O O Si O O O O Hf O O O O Hf O O O O Hf O O O O O O Hf O Hf O O Hf O O O O Hf Hf Hf Hf Hf O Hf Hf Hf Hf O Hf Hf Hf O Hf O O O O Hf O Hf O O O O O O O O O O Hf O O Hf O Hf O O Te Ba O Te Ba Te O O O O O Ba Ba O O O O O O Te", "tags": "00100110100011011001000010011011101100100111100001101101110010010111010111121121111211222212122221221222112121112122112211122111221212221122211211111111111111111111", "positions_angstrom": [[9.808, 4.388, 6.112], [6.827, 3.411, 7.905], [0.877, 3.322, 19.001], [0.954, 9.727, 6.559], [6.502, 7.398, 5.563], [4.848, 6.682, 10.017], [2.932, 4.45, 9.227], [2.878, 5.903, 8.467], [8.621, 7.432, 9.9], [0.759, 0.532, 5.573], [5.803, 4.938, 6.115], [9.678, 7.114, 7.567], [7.352, 4.38, 12.887], [2.819, 1.868, 11.891], [9.866, 4.404, 7.726], [3.075, 8.381, 9.27], [7.505, 1.58, 11.401], [4.779, 7.23, 7.4], [6.358, 0.833, 6.547], [6.325, 0.628, 10.672], [8.28, 4.0, 5.717], [10.03, 7.358, 6.004], [0.396, 3.266, 5.619], [7.738, 0.859, 7.446], [6.177, 4.089, 10.48], [0.888, 8.255, 5.878], [6.811, 3.658, 6.309], [9.956, 6.972, 10.763], [2.37, 9.869, 11.28], [4.859, 0.7, 7.263], [10.386, 4.14, 9.232], [2.957, 7.279, 11.703], [5.093, 3.013, 12.701], [3.263, 0.778, 7.697], [5.803, 3.216, 9.15], [3.137, 4.796, 10.834], [3.914, 7.117, 8.743], [10.159, 9.804, 7.581], [3.67, 2.382, 13.251], [6.037, 6.415, 6.758], [4.265, 3.652, 8.724], [10.047, 1.392, 12.112], [5.893, 1.653, 9.469], [1.484, 3.725, 9.151], [3.999, 6.101, 11.292], [0.844, 1.93, 6.424], [7.196, 6.24, 7.917], [6.655, 10.052, 5.566], [10.175, 5.834, 5.437], [9.526, 3.09, 10.145], [10.382, 5.488, 10.185], [2.39, 1.992, 6.987], [0.714, 8.002, 10.472], [3.327, 0.662, 10.919], [7.415, 8.677, 5.96], [9.576, 7.113, 12.288], [1.641, 6.882, 16.396], [3.156, 0.935, 9.323], [9.21, 0.554, 8.093], [8.287, 7.394, 8.335], [9.074, 1.642, 10.885], [6.299, 2.237, 5.702], [8.869, 8.301, 5.316], [2.265, 8.378, 10.68], [10.222, 1.77, 7.623], [4.85, 0.431, 11.399], [6.863, 9.669, 10.486], [5.954, 4.209, 12.085], [7.6, 8.695, 7.602], [9.191, 0.535, 9.691], [2.43, 9.941, 7.227], [0.78, 6.702, 17.741], [9.666, 2.801, 20.736], [7.933, 0.327, 19.024], [6.181, 8.028, 20.753], [6.223, 9.049, 24.673], [6.189, 4.224, 19.502], [6.207, 5.515, 21.082], [2.725, 9.052, 24.675], [2.708, 2.732, 20.653], [9.456, 9.641, 17.114], [9.636, 9.544, 19.224], [7.71, 5.602, 19.042], [4.47, 6.646, 22.67], [9.922, 5.842, 17.694], [7.926, 8.297, 18.999], [4.468, 2.648, 24.247], [9.721, 6.61, 24.632], [0.972, 9.371, 22.862], [2.722, 3.797, 24.684], [9.777, 5.5, 20.832], [6.219, 1.355, 24.618], [4.584, 3.038, 18.993], [2.722, 10.486, 23.141], [0.964, 1.4, 22.662], [6.224, 10.486, 23.145], [4.468, 1.396, 22.661], [4.412, 8.33, 18.972], [9.723, 10.49, 23.148], [9.723, 9.054, 24.679], [9.769, 8.054, 20.714], [4.473, 9.369, 22.856], [7.972, 1.399, 22.665], [4.473, 7.902, 24.251], [0.906, 1.749, 20.487], [7.971, 1.657, 20.535], [0.969, 2.648, 24.252], [2.852, 4.227, 19.177], [6.216, 3.797, 24.674], [0.985, 6.917, 20.625], [7.936, 6.953, 20.537], [9.56, 4.297, 19.181], [7.974, 7.902, 24.252], [8.137, 9.265, 14.74], [6.22, 5.237, 23.151], [2.72, 5.238, 23.157], [4.434, 6.913, 20.526], [7.012, 4.444, 15.772], [0.972, 7.904, 24.257], [9.72, 1.358, 24.622], [4.581, 5.538, 19.093], [2.776, 0.239, 21.017], [2.614, 8.097, 20.73], [9.722, 5.24, 23.158], [7.975, 6.648, 22.67], [2.771, 9.604, 19.379], [9.686, 0.272, 20.953], [6.19, 0.237, 20.952], [7.972, 4.122, 22.864], [7.976, 9.371, 22.859], [2.73, 5.486, 21.025], [2.722, 6.609, 24.628], [2.214, 9.473, 14.324], [2.718, 1.355, 24.612], [0.971, 4.124, 22.87], [6.225, 6.606, 24.622], [6.17, 9.502, 19.26], [4.134, 1.134, 14.189], [4.467, 4.119, 22.859], [7.97, 2.651, 24.252], [9.719, 3.799, 24.684], [4.481, 1.653, 20.533], [1.006, 0.22, 19.084], [0.968, 6.651, 22.674], [3.906, 9.841, 14.961], [0.017, 9.556, 13.277], [6.239, 2.776, 20.909], [7.945, 10.36, 16.256], [7.08, 6.811, 16.676], [7.691, 3.278, 14.534], [4.396, 0.303, 19.006], [1.602, 5.912, 18.925], [5.135, 5.651, 12.349], [4.541, 6.515, 16.113], [0.758, 8.138, 18.605], [6.891, 8.068, 12.329], [0.6, 3.765, 12.665], [5.024, 8.894, 13.86], [7.911, 3.11, 18.952], [2.864, 4.354, 17.102], [6.474, 9.482, 17.09], [9.49, 3.62, 14.6], [2.754, 3.467, 13.937], [3.023, 5.582, 15.694]]}, "structure_after_r2SCAN": {"cell_angstrom": [10.5, 10.5, 30.0], "elements": "Si O O Si O O Si O O O O O O O O O O O Si Si O Si O O O O Si Si O O Si O O Si Si O Si O Si Si O O O O Si Si O O O O O O O Si Si O O O Si Si Si O O Si O O O Si O O O Si O O O O Hf O O O O Hf O O O O Hf O O O O O O Hf O Hf O O Hf O O O O Hf Hf Hf Hf Hf O Hf Hf Hf Hf O Hf Hf Hf O Hf O O O O Hf O Hf O O O O O O O O O O Hf O O Hf O Hf O O Te Ba O Te Ba Te O O O O O Ba Ba O O O O O O Te", "tags": "00100110100011011001000010011011101100100111100001101101110010010111010111121121111211222212122221221222112121112122112211122111221212221122211211111111111111111111", "positions_angstrom": [[9.808, 4.388, 6.112], [6.827, 3.411, 7.905], [1.39, 3.3, 18.134], [0.954, 9.727, 6.559], [6.502, 7.398, 5.563], [4.844, 6.704, 10.016], [2.928, 4.447, 9.222], [2.878, 5.903, 8.467], [8.632, 7.414, 9.904], [0.759, 0.532, 5.573], [5.803, 4.938, 6.115], [9.678, 7.114, 7.567], [7.146, 4.302, 13.125], [2.713, 1.844, 11.794], [9.866, 4.404, 7.726], [3.034, 8.364, 9.242], [7.484, 1.576, 11.364], [4.779, 7.23, 7.4], [6.358, 0.833, 6.547], [6.308, 0.648, 10.616], [8.28, 4.0, 5.717], [10.03, 7.358, 6.004], [0.396, 3.266, 5.619], [7.738, 0.859, 7.446], [6.188, 4.077, 10.533], [0.888, 8.255, 5.878], [6.811, 3.658, 6.309], [9.956, 6.918, 10.767], [2.382, 9.851, 11.247], [4.859, 0.7, 7.263], [10.408, 4.128, 9.221], [2.928, 7.275, 11.685], [4.865, 3.101, 12.681], [3.263, 0.778, 7.697], [5.806, 3.245, 9.162], [3.148, 4.801, 10.815], [3.914, 7.117, 8.743], [10.159, 9.804, 7.581], [3.418, 2.454, 13.168], [6.037, 6.415, 6.758], [4.265, 3.652, 8.724], [9.99, 1.512, 12.15], [5.881, 1.681, 9.433], [1.497, 3.703, 9.108], [3.98, 6.112, 11.277], [0.844, 1.93, 6.424], [7.196, 6.24, 7.917], [6.655, 10.052, 5.566], [10.175, 5.834, 5.437], [9.494, 3.124, 10.127], [10.438, 5.486, 10.144], [2.39, 1.992, 6.987], [0.674, 8.022, 10.527], [3.323, 0.656, 10.895], [7.415, 8.677, 5.96], [9.588, 6.901, 12.302], [2.187, 6.858, 15.533], [3.156, 0.92, 9.304], [9.21, 0.554, 8.093], [8.287, 7.394, 8.335], [9.061, 1.679, 10.878], [6.299, 2.237, 5.702], [8.869, 8.301, 5.316], [2.245, 8.366, 10.657], [10.222, 1.77, 7.623], [4.85, 0.484, 11.367], [6.818, 9.696, 10.327], [5.857, 4.209, 12.13], [7.6, 8.695, 7.602], [9.224, 0.554, 9.698], [2.43, 9.941, 7.227], [1.32, 6.72, 16.89], [10.17, 2.815, 19.894], [8.429, 0.319, 18.12], [6.675, 8.006, 19.965], [6.714, 9.04, 23.821], [6.682, 4.214, 18.455], [6.722, 5.483, 20.179], [3.216, 9.042, 23.822], [3.197, 2.735, 19.839], [9.85, 9.527, 16.238], [10.148, 9.524, 18.392], [8.288, 5.59, 18.206], [4.961, 6.637, 21.818], [10.43, 5.919, 16.78], [8.404, 8.282, 18.197], [4.959, 2.639, 23.394], [10.212, 6.601, 23.779], [1.463, 9.362, 22.009], [3.212, 3.788, 23.832], [10.283, 5.493, 19.99], [6.71, 1.346, 23.765], [5.026, 3.008, 18.123], [3.213, 10.477, 22.289], [1.455, 1.391, 21.809], [6.715, 10.477, 22.292], [4.958, 1.386, 21.809], [4.891, 8.314, 18.201], [10.214, 10.481, 22.295], [10.214, 9.044, 23.827], [10.286, 8.055, 19.849], [4.964, 9.36, 22.003], [8.463, 1.39, 21.813], [4.964, 7.893, 23.399], [1.409, 1.745, 19.643], [8.469, 1.666, 19.665], [1.46, 2.639, 23.399], [3.348, 4.221, 18.361], [6.707, 3.788, 23.822], [1.483, 6.903, 19.794], [8.427, 6.914, 19.717], [10.08, 4.28, 18.332], [8.465, 7.893, 23.4], [8.267, 9.344, 14.095], [6.711, 5.228, 22.298], [3.211, 5.228, 22.305], [4.93, 6.879, 19.705], [6.643, 4.405, 16.096], [1.463, 7.895, 23.404], [10.211, 1.349, 23.77], [5.049, 5.528, 18.272], [3.234, 0.245, 20.17], [3.084, 8.096, 19.908], [10.213, 5.231, 22.306], [8.466, 6.639, 21.817], [3.248, 9.588, 18.554], [10.159, 0.269, 20.087], [6.71, 0.251, 20.121], [8.463, 4.113, 22.012], [8.467, 9.362, 22.007], [3.213, 5.48, 20.183], [3.213, 6.6, 23.775], [2.209, 9.61, 14.299], [3.209, 1.346, 23.76], [1.462, 4.115, 22.017], [6.716, 6.598, 23.77], [6.619, 9.463, 18.508], [3.94, 1.312, 14.208], [4.958, 4.11, 22.007], [8.461, 2.642, 23.399], [10.21, 3.79, 23.831], [4.974, 1.67, 19.684], [1.48, 0.22, 18.236], [1.459, 6.642, 21.821], [3.926, 9.956, 14.816], [0.162, 9.602, 13.06], [6.746, 2.784, 19.932], [8.278, 10.394, 15.658], [7.82, 6.877, 15.967], [7.264, 3.223, 14.829], [4.886, 0.286, 18.204], [2.079, 5.902, 18.082], [5.129, 5.7, 12.33], [5.146, 6.755, 15.483], [1.291, 8.165, 17.718], [6.82, 8.129, 12.209], [0.139, 4.0, 12.924], [4.928, 9.166, 13.513], [8.486, 3.068, 18.062], [3.475, 4.449, 16.299], [6.825, 9.458, 16.379], [9.043, 3.596, 14.935], [2.411, 3.528, 13.726], [3.726, 5.717, 14.981]]}, "run_times": ["melt and quench of 2 cells with the learned potential PET-MAD, 64 runs (164 atoms): 2,436 to 5,922 s each on 4 vCPUs (AMD EPYC, Intel Xeon).", "r²SCAN relaxation, 127 runs (164 atoms): 134 to 1,048 s each on 16 vCPUs (AMD EPYC, Intel Xeon).", "HSE06 single point, 4 runs (164 atoms): 400 to 877 s each on 16 vCPUs (AMD EPYC, Intel Xeon)."]}